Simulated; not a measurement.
{"formula": "CuPtO4", "space_group": "I4_1md", "property": "magnetic moments under pressure", "method": {"name": "r²SCAN, from cells of slightly less and more volume with the shape and atoms relaxed, at 0 K", "program": "dft", "known_error": "In our tests of r²SCAN on three strongly magnetic metals, the net moment's fall with pressure was within 12% of the measured one in two of them, but three times too small in YFe₂, and in 29 crystals whose d ln m/d ln V was 1 or more, another meta-GGA found no magnetic order in half, and typically differed by a factor of two in the rest."}, "notes": ["The values leave out spin–orbit coupling.", "The remaining notes are on the crystal's structure and ground state.", "Without a U, r²SCAN can turn an insulating oxide or halide with moments into a metal.", "The magnetic orders were compared without spin–orbit coupling, which is strong on Pt, and can change which is lowest.", "r²SCAN can give a metal moments that are too large, or that the real one lacks, and can choose the wrong order."], "caution": "Some of these results are doubtful; see the notes after them.", "values": {"log_moment_slope_with_log_volume": 0.22, "hydrostatic_bulk_modulus_GPa": 218}, "structure": {"cell": {"a": 6.315, "c": 6.17}, "sites": [["Cu", "4a", 0, 0, 0], ["Pt", "4a", 0, 0, 0.4862], ["O", "8b", 0, 0.1933, 0.7411], ["O", "8b", 0, 0.1949, 0.239]], "relaxed_in": "r²SCAN", "starting_structure": "a calculated one from the Alexandria database"}, "ground_state": {"method": "r²SCAN", "program": "dft", "energy_above_hull_meV_per_atom": 61, "magnetic_order": "ferrimagnetic"}, "notes_on_the_results": {"notes": ["With 2% less and more volume (steps of 0.02 in ln V), and the shape and atoms relaxed, in the same magnetic order, the pressure changes by +4.57 and −4.14 GPa, which is a bulk modulus of 218 GPa. Each 1% of volume changes a by 0.39% and c by 0.23%.", "The integral of the spin density's size, which is 0.35 μB per atom, changes by −0.52% when squeezed and by +0.37% when stretched, so d ln m/d ln V is 0.22. The net moment changes by −0.004 and +0.003 μB per formula unit.", "Its elastic constants didn't settle whether the structure is mechanically stable, and these results are for it with its symmetry kept.", "The remaining notes are on the crystal's structure and ground state.", "Spin–orbit coupling takes the ground state's density of states at the Fermi level from 0.18 to 0.23 per eV per atom."]}, "run_times": {"this_property": ["r²SCAN relaxation in a fixed cell, 6 runs (12 atoms, 9×9×9 k-mesh, spin-polarised): from 22 s (2 steps) to 2.0 min (4 steps) on 16 vCPUs, summing to 5.0 min."]}}